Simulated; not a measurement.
{"material": "amorphous SiO₂/largely crystalline HfO₂ with an oxide layer of 75% Zr and 25% Ge", "family": "dipole layers between amorphous silica and largely crystalline hafnia", "design": {"dopant": "Zr", "codopant": "Ge", "share": 25}, "added_cations_1e14_per_cm2": {"Ge": 1.81, "Zr": 5.44}, "method": "Learned potentials made this structure. NEP89 quenched the two films, and PET-MAD relaxed them, and then, with every mass set to 25 u, melted the middle of the stack at 5000 K, held it at 3200 K for 4.5 ps, cooled it to 1400 K in 9 ps and then to 100 K, and relaxed it. r²SCAN at 500 eV (PAW, Γ point, dipole correction) then relaxed it for up to 12 steps, towards 0.12 eV/Å. Atoms tagged 0 stayed where the potentials put them, and those tagged 2 moved as one body. The undoped stacks' and crystalline oxides' values were calculated beforehand in the DFT code, with the same PAW files. A threshold shift is the vacuum step of a blank, which is the same stack with a layer of HfO₂, less this stack's.", "check_against_measurements": "This method missed its check: for six elements, differences between mean shifts were 0.32 V off, where 0.25 was allowed and predicting no change gives 0.44. That supports a large change's direction, and not its size. The other quantities are unchecked. No measured shift was compared for Ge. No measured shift was compared for Zr.", "limits": "There is no silicon channel, gate metal or fixed charge, and the layer was put at the interface by hand. The potentials have no explicit long-range electrostatics. PET-MAD's energies favour large dipoles more than r²SCAN's do, so it probably exaggerates differences between layers. The slab's free faces can set its gap. The melt's height is fixed by an assumed volume for each oxide, which the added thickness mostly repeats.", "note": "This is one small glass. Its step scatters from glass to glass by 0.6 to 1.2 V, depending on the layer, so only the mean of many is a prediction. A state's shares are as the DFT code divides it among the atoms, and another division would give other shares.", "zero_of_the_shifts": "The blank only adds HfO₂ to HfO₂, which should shift nothing, yet its vacuum step lies 0.26 ± 0.05 V from that of the stack with no layer, for an unknown cause. So the zero of these shifts is unsure by about that much, and those from the blank were mostly more negative than the measured ones. This layer's mean shift is negative from the blank and positive from the stack with no layer, so the calculation doesn't show which way it moves a threshold.", "threshold_shift_of_all_cells_V": {"mean": -0.097, "standard_error": 0.07, "cells": 127, "mean_from_the_stack_with_no_layer": 0.168}, "r2SCAN": {"vacuum_step_hafnia_less_silica_eV": -2.255, "slab_gap_eV": 4.056, "highest_filled_state_shares": {"O": 0.95, "Si": 0.0, "Hf": 0.03, "Zr": 0.02, "Ge": 0.0}, "lowest_empty_state_shares": {"O": 0.42, "Si": 0.0, "Hf": 0.54, "Zr": 0.01, "Ge": 0.03}, "threshold_shift_V": 0.637, "largest_force_left_eV_per_angstrom": 0.116, "dopants": {"Ge": {"effective_coordination_number": 4.3, "oxygen_bond_angstrom": 1.789, "share_of_its_oxygens_on_Si": 0.11, "share_of_its_oxygens_on_Hf": 0.56}, "Zr": {"effective_coordination_number": 5.05, "oxygen_bond_angstrom": 2.071, "share_of_its_oxygens_on_Si": 0.52, "share_of_its_oxygens_on_Hf": 0.3}}, "Si_O_Si_bridges": 41, "oxygens_on_one_Si": 14, "O_O_bonds": 0}, "structure_from_the_learned_potentials": {"cell_angstrom": [10.5, 10.5, 30.0], "elements": "O O O O O O Si Si O Si Si O Si Si O O O Si O O O O O Si O Si O O O O O O Si O O Si Si Si O Si O O O O Si O O O Si O O Si Si Si O Si O O O Si O Si O O O Si O O O Si O O O Hf O Hf O O Hf O O O O O Hf Hf O O O O O O Hf O Hf O O O O Hf O O O O O O Hf Hf Hf Hf O O Hf O O O Hf Hf O O O Hf O O O Hf Hf Hf O Hf O O O Hf Hf O O Hf O O O O O Hf O O O Zr O O Zr Zr O O O O Ge Zr Zr O O O O O O Ge O Zr", "tags": "010010110101110000001111100001100101110110010101000011100010001111111111211221122212122212112112111122211112121122222122212122222121121112112111111111111111111111111111", "positions_angstrom": [[6.141, 8.973, 7.784], [10.308, 1.677, 16.388], [9.391, 1.949, 9.544], [10.166, 5.298, 6.738], [2.854, 3.314, 11.394], [6.963, 2.756, 8.896], [8.402, 3.226, 9.722], [2.25, 3.672, 12.825], [1.742, 6.793, 5.966], [5.33, 8.668, 12.806], [8.683, 5.002, 7.344], [0.584, 0.247, 13.389], [9.75, 4.209, 12.382], [5.967, 1.918, 16.647], [5.403, 3.307, 6.939], [3.148, 7.397, 8.143], [1.824, 9.548, 8.467], [3.17, 6.574, 6.738], [3.683, 3.306, 8.916], [4.172, 9.455, 9.533], [4.935, 10.04, 12.094], [0.661, 3.424, 12.686], [8.902, 7.595, 10.851], [4.053, 2.885, 10.426], [4.436, 5.968, 11.325], [0.199, 6.823, 6.488], [8.494, 9.266, 7.06], [4.538, 7.1, 6.01], [6.724, 8.22, 5.489], [4.237, 1.32, 10.463], [1.33, 2.907, 18.515], [7.877, 6.436, 7.122], [0.592, 8.653, 9.054], [2.767, 5.195, 13.229], [10.077, 9.801, 9.537], [9.038, 0.399, 10.066], [10.388, 7.148, 11.362], [3.426, 1.632, 15.022], [7.638, 0.006, 9.298], [7.664, 7.028, 11.748], [2.929, 5.54, 17.242], [3.407, 5.007, 6.99], [8.854, 4.558, 8.917], [10.33, 5.569, 11.68], [5.357, 8.448, 6.427], [1.536, 8.177, 14.903], [4.016, 9.436, 6.769], [9.043, 9.459, 14.166], [8.147, 7.855, 6.278], [7.968, 3.675, 6.658], [6.979, 1.038, 6.951], [7.304, 10.127, 7.772], [3.908, 10.317, 10.865], [5.586, 5.231, 10.456], [8.972, 0.284, 11.698], [4.506, 4.257, 7.905], [0.11, 7.644, 7.89], [5.345, 5.358, 8.819], [0.956, 7.629, 10.26], [3.329, 9.028, 8.217], [9.567, 7.525, 5.51], [6.842, 2.643, 7.286], [8.672, 3.55, 11.325], [4.922, 2.111, 15.4], [3.877, 7.789, 12.963], [9.456, 0.298, 13.28], [5.411, 3.663, 10.871], [3.142, 9.252, 17.163], [8.328, 6.848, 13.209], [4.102, 6.108, 12.916], [0.131, 7.049, 16.457], [2.77, 2.621, 13.955], [10.229, 3.604, 24.51], [3.303, 9.206, 19.229], [0.38, 7.915, 12.718], [10.228, 10.294, 22.984], [4.978, 9.176, 22.697], [6.813, 5.372, 20.772], [4.986, 6.612, 20.389], [4.977, 6.454, 22.498], [4.978, 3.924, 22.688], [6.726, 3.605, 24.507], [3.29, 2.566, 20.104], [8.478, 9.18, 22.691], [5.043, 1.451, 20.361], [6.728, 5.043, 22.978], [10.23, 6.41, 24.449], [10.226, 1.161, 24.461], [6.606, 2.655, 20.479], [1.477, 9.174, 22.692], [10.069, 5.282, 20.86], [3.079, 5.326, 20.779], [1.477, 7.702, 24.081], [3.067, 0.079, 20.81], [2.982, 4.392, 18.858], [8.479, 3.929, 22.695], [8.961, 7.759, 18.452], [5.329, 5.801, 13.924], [6.374, 5.144, 17.063], [6.634, 9.235, 18.715], [4.986, 1.203, 22.5], [8.478, 6.457, 22.495], [3.225, 8.85, 24.511], [6.749, 0.137, 20.851], [1.477, 8.127, 18.776], [1.222, 0.328, 18.626], [6.715, 4.111, 18.834], [1.478, 2.455, 24.086], [8.469, 6.715, 20.406], [4.977, 7.704, 24.084], [6.839, 7.9, 20.264], [6.132, 0.31, 16.81], [10.23, 5.041, 22.978], [3.228, 6.408, 24.453], [1.482, 6.452, 22.495], [10.226, 8.852, 24.508], [3.228, 10.289, 22.983], [10.21, 9.255, 19.202], [6.727, 6.411, 24.452], [6.728, 8.853, 24.51], [8.479, 1.209, 22.5], [1.511, 1.515, 20.42], [1.48, 3.922, 22.691], [8.465, 5.43, 18.781], [3.229, 3.602, 24.508], [3.229, 5.04, 22.978], [8.477, 7.707, 24.08], [4.979, 2.457, 24.082], [3.23, 1.16, 24.453], [8.378, 1.401, 20.35], [1.474, 1.202, 22.503], [10.2, 7.904, 20.703], [5.887, 8.844, 14.297], [6.728, 10.295, 22.985], [10.087, 4.029, 19.145], [10.295, 0.046, 20.806], [4.897, 4.998, 19.184], [8.478, 2.456, 24.087], [7.318, 2.689, 16.225], [10.279, 2.559, 20.577], [6.732, 1.162, 24.46], [1.196, 5.378, 19.039], [8.443, 2.829, 18.865], [1.443, 6.753, 20.469], [8.239, 6.703, 15.804], [5.489, 2.551, 18.096], [8.458, 10.352, 18.907], [4.861, 9.374, 15.959], [4.221, 7.404, 15.834], [7.039, 5.754, 10.928], [2.291, 7.37, 16.641], [1.961, 9.397, 13.306], [3.418, 0.047, 14.575], [4.801, 7.92, 18.881], [6.405, 8.314, 16.948], [8.882, 1.601, 14.002], [1.21, 1.581, 17.312], [9.061, 2.996, 15.401], [6.103, 6.488, 15.729], [9.771, 4.497, 16.967], [2.714, 1.714, 16.498], [3.182, 7.818, 20.734], [4.973, 10.432, 19.039], [2.458, 10.007, 11.469], [6.411, 8.027, 11.825], [9.227, 6.25, 17.205], [9.145, 4.342, 13.884], [9.712, 7.672, 14.487]]}, "structure_after_r2SCAN": {"cell_angstrom": [10.5, 10.5, 30.0], "elements": "O O O O O O Si Si O Si Si O Si Si O O O Si O O O O O Si O Si O O O O O O Si O O Si Si Si O Si O O O O Si O O O Si O O Si Si Si O Si O O O Si O Si O O O Si O O O Si O O O Hf O Hf O O Hf O O O O O Hf Hf O O O O O O Hf O Hf O O O O Hf O O O O O O Hf Hf Hf Hf O O Hf O O O Hf Hf O O O Hf O O O Hf Hf Hf O Hf O O O Hf Hf O O Hf O O O O O Hf O O O Zr O O Zr Zr O O O O Ge Zr Zr O O O O O O Ge O Zr", "tags": "010010110101110000001111100001100101110110010101000011100010001111111111211221122212122212112112111122211112121122222122212122222121121112112111111111111111111111111111", "positions_angstrom": [[6.141, 8.973, 7.784], [9.634, 1.809, 16.276], [9.391, 1.949, 9.544], [10.166, 5.298, 6.738], [2.66, 3.28, 11.336], [6.963, 2.756, 8.896], [8.369, 3.214, 9.686], [1.902, 3.74, 12.66], [1.742, 6.793, 5.966], [4.979, 8.678, 12.764], [8.683, 5.002, 7.344], [0.27, 0.416, 13.373], [9.439, 4.316, 12.3], [5.36, 2.017, 16.571], [5.403, 3.307, 6.939], [3.148, 7.397, 8.143], [1.824, 9.548, 8.467], [3.17, 6.574, 6.738], [3.683, 3.306, 8.916], [4.172, 9.455, 9.533], [4.644, 10.107, 12.148], [0.335, 3.499, 12.447], [8.598, 7.703, 10.704], [3.928, 2.89, 10.44], [4.18, 5.972, 11.193], [0.199, 6.823, 6.488], [8.494, 9.266, 7.06], [4.538, 7.1, 6.01], [6.724, 8.22, 5.489], [4.116, 1.329, 10.429], [0.567, 3.092, 18.359], [7.877, 6.436, 7.122], [0.592, 8.653, 9.054], [2.369, 5.283, 13.012], [10.077, 9.801, 9.537], [9.024, 0.406, 10.039], [10.067, 7.258, 11.27], [2.838, 1.721, 14.942], [7.638, 0.006, 9.298], [7.375, 7.155, 11.641], [2.184, 5.655, 17.088], [3.407, 5.007, 6.99], [8.854, 4.558, 8.917], [9.986, 5.702, 11.641], [5.357, 8.448, 6.427], [1.003, 8.282, 14.768], [4.016, 9.436, 6.769], [8.667, 9.654, 14.142], [8.147, 7.855, 6.278], [7.968, 3.675, 6.658], [6.979, 1.038, 6.951], [7.304, 10.127, 7.772], [3.733, 10.342, 10.822], [5.423, 5.231, 10.459], [8.803, 0.312, 11.643], [4.506, 4.257, 7.905], [0.11, 7.644, 7.89], [5.345, 5.358, 8.819], [0.795, 7.614, 10.283], [3.329, 9.028, 8.217], [9.567, 7.525, 5.51], [6.842, 2.643, 7.286], [8.41, 3.571, 11.276], [4.32, 2.19, 15.337], [3.501, 7.833, 12.78], [9.138, 0.45, 13.236], [5.259, 3.681, 10.934], [2.463, 9.403, 17.021], [8.009, 6.994, 13.104], [3.724, 6.164, 12.742], [-0.484, 7.158, 16.34], [2.27, 2.752, 13.886], [9.377, 3.863, 24.367], [2.482, 9.435, 19.108], [-0.057, 8.134, 12.594], [9.376, 10.553, 22.841], [4.126, 9.435, 22.554], [6.0, 5.608, 20.636], [4.171, 6.826, 20.247], [4.125, 6.713, 22.355], [4.126, 4.183, 22.545], [5.874, 3.864, 24.364], [2.493, 2.793, 19.968], [7.626, 9.438, 22.548], [4.246, 1.698, 20.22], [5.876, 5.302, 22.835], [9.378, 6.669, 24.306], [9.374, 1.42, 24.318], [5.815, 2.879, 20.394], [0.625, 9.433, 22.55], [9.246, 5.52, 20.718], [2.272, 5.571, 20.641], [0.625, 7.961, 23.938], [2.227, 0.312, 20.695], [2.185, 4.595, 18.74], [7.627, 4.188, 22.552], [8.291, 7.922, 18.293], [4.884, 5.876, 13.826], [5.688, 5.256, 16.928], [5.816, 9.499, 18.615], [4.133, 1.462, 22.357], [7.626, 6.716, 22.352], [2.373, 9.109, 24.369], [5.922, 0.362, 20.704], [0.685, 8.341, 18.645], [0.504, 0.506, 18.502], [5.938, 4.332, 18.721], [0.626, 2.714, 23.943], [7.671, 6.941, 20.253], [4.125, 7.962, 23.941], [6.046, 8.116, 20.115], [5.467, 0.403, 16.79], [9.378, 5.3, 22.835], [2.376, 6.666, 24.31], [0.63, 6.71, 22.352], [9.374, 9.11, 24.365], [2.376, 10.547, 22.84], [9.422, 9.466, 19.065], [5.875, 6.67, 24.309], [5.876, 9.111, 24.367], [7.627, 1.468, 22.357], [0.704, 1.735, 20.285], [0.628, 4.181, 22.548], [7.69, 5.632, 18.641], [2.377, 3.861, 24.366], [2.377, 5.299, 22.836], [7.625, 7.966, 23.937], [4.127, 2.716, 23.939], [2.378, 1.419, 24.31], [7.576, 1.62, 20.217], [0.622, 1.461, 22.36], [9.379, 8.158, 20.589], [5.418, 8.781, 14.303], [5.876, 10.553, 22.842], [9.299, 4.236, 18.999], [9.482, 0.293, 20.66], [4.099, 5.195, 19.047], [7.626, 2.715, 23.944], [6.713, 2.723, 16.07], [9.49, 2.794, 20.44], [5.88, 1.421, 24.318], [0.404, 5.587, 18.912], [7.65, 3.033, 18.745], [0.627, 6.992, 20.326], [7.599, 6.924, 15.667], [4.84, 2.687, 17.984], [7.66, 10.541, 18.804], [4.209, 9.467, 15.849], [3.569, 7.529, 15.697], [6.834, 5.795, 10.959], [1.639, 7.509, 16.53], [1.534, 9.476, 13.131], [2.903, 0.142, 14.475], [3.959, 8.124, 18.77], [5.676, 8.422, 16.942], [8.477, 1.776, 13.835], [0.542, 1.743, 17.184], [8.457, 3.142, 15.274], [5.491, 6.652, 15.624], [9.046, 4.666, 16.863], [2.05, 1.815, 16.38], [2.348, 8.063, 20.622], [4.132, 10.662, 18.932], [2.233, 10.062, 11.348], [6.078, 8.094, 11.762], [8.54, 6.44, 17.076], [8.856, 4.488, 13.802], [9.266, 7.832, 14.397]]}, "run_times": ["melt and quench of 2 cells with the learned potential PET-MAD, 64 runs (168 atoms): 2,061 to 4,903 s each on 4 vCPUs (AMD EPYC, Intel Xeon).", "r²SCAN relaxation, 128 runs (168 atoms): 101 to 600 s each on 16 vCPUs (AMD EPYC, Intel Xeon).", "HSE06 single point, 4 runs (168 atoms): 434 to 776 s each on 16 vCPUs (AMD EPYC, Intel Xeon)."]}